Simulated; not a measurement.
{"formula": "C10H11BrN4", "space_group": "P-1", "property": "band gap", "method": {"name": "HSE06, without phonons or spin–orbit coupling, but for the values that name the coupling", "program": "dft", "known_error": "In our tests on crystals of molecules or rare-gas atoms, HSE06's gap was 2 to 4.6 eV narrower than our G₀W₀'s and 3.8 narrower than one measured band gap, though 0.3 above one edge of absorption."}, "notes": ["HSE06's band edges were sought on its k-mesh, at points where the ground state's bands lie at or near their edges, and where its own levels pointed to a narrower gap. So a place that symmetry doesn't fix is usually taken from those bands, and is only rough.", "Coordinates of k are in the reciprocal axes of the conventional cell."], "values": {"band_gap_eV": 4.31, "gap_type": "indirect", "valence_top_at": "zone-boundary point k = (0.5, 0, 0.5)", "conduction_bottom_at": "Γ", "least_direct_gap_eV": 4.41, "least_direct_gap_at": "near k = (−0.05, 0.08, 0.17)", "band_gap_with_spin_orbit_eV": 4.31}, "structure": {"cell": {"a": 5.583, "b": 9.477, "c": 10.036, "alpha": 85.72, "beta": 85.36, "gamma": 84.38}, "sites": [["C", "2i", 0.0143, 0.3719, 0.3049], ["C", "2i", 0.1608, 0.0497, 0.7358], ["C", "2i", 0.1589, 0.5538, 0.7906], ["C", "2i", 0.1743, 0.9535, 0.8464], ["C", "2i", 0.2883, 0.4176, 0.7391], ["C", "2i", 0.3613, 0.2646, 0.9496], ["C", "2i", 0.3676, 0.0692, 0.6527], ["C", "2i", 0.3987, 0.8839, 0.8739], ["C", "2i", 0.419, 0.0089, 0.3146], ["C", "2i", 0.4283, 0.7887, 0.9936], ["H", "2i", -0.0085, 0.1105, 0.7162], ["H", "2i", 0.015, 0.9346, 0.9113], ["H", "2i", 0.0505, 0.5275, 0.8836], ["H", "2i", 0.1118, 0.2769, 0.2656], ["H", "2i", 0.1384, 0.4428, 0.3357], ["H", "2i", 0.1569, 0.3477, 0.7138], ["H", "2i", 0.1724, 0.2519, 0.9742], ["H", "2i", 0.2549, -0.0001, 0.3794], ["H", "2i", 0.2899, 0.6247, 0.8145], ["H", "2i", 0.3647, 0.1429, 0.5648], ["H", "2i", 0.409, 0.4393, 0.6505], ["N", "2i", 0.2392, 0.7403, 0.0724], ["N", "2i", 0.3214, 0.6614, 0.174], ["N", "2i", 0.4001, 0.0976, 0.2059], ["N", "2i", 0.4363, 0.3412, 0.8386], ["Br", "2i", 0.1573, 0.6966, 0.5253]], "relaxed_in": "r²SCAN+rVV10", "starting_structure": "a measured one from the Crystallography Open Database"}, "ground_state": {"method": "r²SCAN+rVV10", "program": "dft", "energy_above_hull_meV_per_atom": 274, "band_gap_eV": 3.57, "magnetic_order": "none"}, "notes_on_the_results": {"notes": ["Spin–orbit coupling doesn't change the gap in r²SCAN on this structure, and so is taken not to change HSE06's."]}, "run_times": {"this_property": ["HSE06 single point with band energies (52 atoms, 12 k-points, bands at 5 k-points): 33 s on 16 vCPUs (Intel Xeon).", "r²SCAN single point, 2 runs (52 atoms): 10 s (20 k-points) and 41 s (80 k-points) on 16 vCPUs (Intel Xeon).", "r²SCAN single point with band energies, 2 runs (52 atoms, 20 k-points): 25 s (bands at 51 k-points) and 34 s (bands at 81 k-points) on 16 vCPUs (Intel Xeon).", "r²SCAN+SOC single point with band energies (52 atoms, 20 k-points, with a search for the band edges over many further k-points): 25 s on 16 vCPUs (AMD EPYC).", "Together these used 45 vCPU-minutes.", "Of these, the runs added for a study of the band edges with spin–orbit coupling (methods run: r²SCAN, r²SCAN+SOC) used 36 vCPU-minutes.", "A calculation may also rest on runs that weren't added for it."]}}